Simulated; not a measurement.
{"formula": "LaSc2NiIr2Sn3", "space_group": "Amm2", "property": "relaxed structure and formation energy", "method": {"name": "r²SCAN", "program": "our DFT code", "known_error": "On alloys and other crystals with few anions or none in our tests, it missed measured formation enthalpies by 0.05 eV per atom and volumes by 1.5% on average. Its competing phases and elements may have used any of our builds. Put on one zero, their energies agreed within 0.13 meV per atom in nine of ten, but about one magnetic run in fifty ended in another state."}, "notes": ["A learned potential took the relaxation's first steps, and DFT finished it. No distortion of lower symmetry was looked for, except any that an order of spins or orbitals brings, so the crystal may be unstable against one.", "The values with spin–orbit coupling rest on a further run, with no atom moved. All the others leave it out. In our tests on six compounds, our DFT code and VASP differed by 0.01 eV per atom on average in the coupling's effect on the formation energy.", "The hull is built from a list of measured and predicted phases of these elements, in the same method. Most of those were relaxed by a learned potential and then loosely by DFT, which in a few left the potential's cell as it was.", "In our tests the cohesive energies of 22 transition metals missed by 0.4 eV per atom on average, and a compound carries its elements' errors in proportion.", "The states at the Fermi level are averaged over about 0.1 eV.", "A label such as Sn1 counts that element's sites, in the structure's order.", "Our list of phases has no other structure of this formula, so none was compared.", "r²SCAN puts grey tin, the reference for Sn, about 0.1 eV per atom too far below white tin, the metal (against the real difference in Mehl et al., arXiv:2010.07168). So a metal's formation energy can be about 0.1 eV too high for each Sn atom, as our fit to measured intermetallics also finds, with a wide scatter. That changes its energy above the hull only where elemental Sn is a competing phase."], "values": {"formation_energy_eV_per_atom": -0.734, "energy_above_hull_meV_per_atom": 114, "cohesive_energy_eV_per_atom": 5.25, "band_gap_eV": 0.0, "states_at_fermi_level_per_eV_per_atom": 0.39, "unenhanced_sommerfeld_coefficient_mJ_per_K2_per_mol_of_atoms": 0.92, "density_g_per_cm3": 9.52, "volume_Å3_per_atom": 19.93, "magnetic_order": "none", "formation_energy_with_spin_orbit_eV_per_atom": -0.723, "band_gap_with_spin_orbit_eV": 0.0, "states_at_fermi_level_with_spin_orbit_per_eV_per_atom": 0.41, "dimensions_of_bonding": 3, "is_polar": true, "nearest_neighbours_Å": {"Ni–Sn": 2.58, "Ir–Sn": 2.69, "Sc–Ir": 2.88, "La–Ir": 2.98}, "neighbours": {"La": "4 Ir at 2.98 Å, 1 Ni at 3.09 Å, 6 Sn (2 at 3.15 and 4 at 3.33 Å) and 2 La at 3.72 Å", "Sc": "4 Ir (2 at 2.88 and 2 at 2.92 Å), 1 Ni at 3.03 Å and 6 Sn (2 at 3.11, 2 at 3.18 and 2 at 3.25 Å)", "Ni": "6 Sn (2 at 2.58 and 4 at 2.70 Å), 2 Sc at 3.03 Å and 1 La at 3.09 Å", "Ir": "3 Sn (1 at 2.69, 1 at 2.86 and 1 at 2.93 Å), 4 Sc (2 at 2.88 and 2 at 2.92 Å) and 2 La at 2.98 Å", "Sn1": "2 Ni at 2.58 Å (92° apart), 2 Ir at 2.93 Å, 2 La at 3.15 Å, 2 Sn at 3.21 Å and 4 Sc at 3.25 Å", "Sn2": "2 Ir at 2.69 and 2.86 Å, 2 Ni at 2.70 Å, 4 Sc (2 at 3.11 and 2 at 3.18 Å), 1 Sn at 3.21 Å and 2 La at 3.33 Å"}, "shortest_distances_of_other_pairs_Å": {"Sc–Sc": 3.72, "Ni–Ni": 3.72, "Ir–Ir": 3.72, "La–Sc": 3.9}, "lowest_mixture_of_other_formulas": [{"formula": "Sc3NiIr2Sn3", "space_group": "P-62m", "share_of_atoms": 0.333, "formation_energy_eV_per_atom": -0.829, "structure_is_from": "OQMD"}, {"formula": "LaNiSn2", "space_group": "Cmcm", "share_of_atoms": 0.296, "formation_energy_eV_per_atom": -0.698, "structure_is_from": "the Materials Project"}, {"formula": "ScIr", "space_group": "Pm-3m", "share_of_atoms": 0.222, "formation_energy_eV_per_atom": -1.122, "structure_is_from": "the Materials Project"}, {"formula": "LaIrSn2", "space_group": "Cmcm", "share_of_atoms": 0.148, "formation_energy_eV_per_atom": -0.779, "structure_is_by_analogy": true}], "energy_above_that_mixture_meV_per_atom": 114}, "structure": {"cell": {"a": 3.725, "b": 12.979, "c": 7.421}, "sites": [["La", "2a", 0, 0, 0], ["Sc", "4d", 0, 0.2041, 0.3851], ["Ni", "2a", 0, 0, 0.5836], ["Ir", "4e", 0.5, 0.1725, 0.0874], ["Sn", "2b", 0.5, 0, 0.3426], ["Sn", "4e", 0.5, 0.1321, 0.7089]], "relaxed_in": "r²SCAN", "before_relaxation": {"source": "a calculated one from the Open Quantum Materials Database", "space_group": "Amm2", "cell": {"a": 3.675, "b": 13.164, "c": 7.522}, "sites": [["La", "2a", 0, 0, 0], ["Sc", "4d", 0, 0.2036, 0.3869], ["Ni", "2a", 0, 0, 0.5869], ["Ir", "4e", 0.5, 0.1726, 0.0908], ["Sn", "2b", 0.5, 0, 0.3422], ["Sn", "4e", 0.5, 0.1331, 0.7127]]}}, "notes_on_the_results": {"notes": ["The formation energy is relative to double hcp La, hcp Sc (ferromagnetic in r²SCAN, unlike the real metal; the moments lower that metal by about 40 meV per Sc atom), ferromagnetic fcc Ni, fcc Ir and grey Sn.", "No lower state came from starting with parallel spins."]}, "run_times": {"relaxation_and_ground_state": ["The learned potential PET-OMat, first guess at the structure, which DFT may not use (9 atoms): 9 s on 4 vCPUs (AMD EPYC).", "Our DFT code, r²SCAN single point, 5 runs (9 atoms): from 14 s (168 k-points, light settings) to 35 s (540 k-points) on 4 vCPUs (AMD EPYC), summing to 1.9 min.", "Our DFT code, r²SCAN relaxation, 2 runs (9 atoms, 6 steps): 22 s (210 k-points) and 28 s (540 k-points) on 16 vCPUs (AMD EPYC).", "Our DFT code, r²SCAN single point with band energies (9 atoms, 256 k-points, bands at 226 k-points): 16 s on 16 vCPUs (AMD EPYC).", "Our DFT code, r²SCAN single point with density of states (9 atoms, 128 k-points, 1,024-point k-mesh for the density of states): 12 s on 16 vCPUs (AMD EPYC).", "Our DFT code, r²SCAN+SOC single point with density of states (9 atoms, 128 k-points, 1,024-point k-mesh for the density of states): 56 s on 16 vCPUs (AMD EPYC).", "Together these used 44 vCPU-minutes."]}}